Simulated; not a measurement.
{"formula": "Li3Tl2Br5", "space_group": "C2/m", "property": "effective masses", "method": {"name": "r²SCAN+rVV10 without spin–orbit coupling or phonons, as the bare bands' conductivity masses, averaged over each edge's carriers at 300 K", "program": "The DFT code and BoltzTraP2 26.3.1", "known_error": "Without spin–orbit coupling, masses in compounds of Tl, Pb, Bi, Po or At can be far off, and in our tests on two lead chalcogenides were about four times the measured ones or more."}, "notes": ["A carrier's mass is the harmonic mean over directions.", "The distance to the next band is the least at one k-point, among the states within 0.1 eV of the edge.", "Spin–orbit coupling on its heavy atoms can change the masses markedly.", "Coordinates of k are in the reciprocal axes of the conventional cell.", "The remaining notes are on the crystal's structure and ground state.", "Without spin–orbit coupling, the gap in r²SCAN+rVV10 of a halide of Tl or Pb is typically about 10% too narrow.", "With spin–orbit coupling a gap in r²SCAN+rVV10 is usually too narrow, so it needn't be nearer the real one than the gap without."], "values": {"electron_mass_mₑ": 0.64, "electron_masses_by_direction_mₑ": {"along b": 0.48, "at 7° from a": 0.67, "at 7° from the normal to the ab plane": 0.89}, "electron_density_of_states_mass_mₑ": 1.0, "effective_density_of_conduction_states_at_300_K_per_cm3": 2.5e+19, "conduction_bottom_at": "zone-boundary point k = (0.5, 0.5, 0)", "distance_to_the_next_conduction_band_eV": 0.86, "hole_mass_mₑ": 0.74, "hole_masses_by_direction_mₑ": {"at 12° from the normal to the bc plane": 0.53, "along b": 0.77, "at 12° from c": 1.2}, "hole_density_of_states_mass_mₑ": 0.74, "effective_density_of_valence_states_at_300_K_per_cm3": 1.6e+19, "valence_top_at": "zone-boundary point k = (1, 0, 0)", "distance_to_the_next_valence_band_eV": 0.65}, "structure": {"cell": {"a": 14.491, "b": 4.178, "c": 10.02, "beta": 117.59}, "sites": [["Li", "2a", 0, 0, 0], ["Li", "4i", 0.4365, 0, 0.6912], ["Tl", "4i", 0.1811, 0, 0.7422], ["Br", "2d", 0, 0.5, 0.5], ["Br", "4i", 0.1533, 0, 0.3021], ["Br", "4i", 0.3969, 0, 0.0651]], "relaxed_in": "r²SCAN+rVV10", "starting_structure": "a calculated one, made by putting other elements into a structure from the Materials Project or the Crystallography Open Database and relaxing it with the learned potential PET-OMat"}, "ground_state": {"method": "r²SCAN+rVV10", "program": "dft", "energy_above_hull_meV_per_atom": 18, "magnetic_order": "none"}, "run_times": {"this_property": ["r²SCAN+rVV10 single point with band energies, 5 runs (10 atoms, 36 k-points): from 6 s (bands at 58 k-points) to 14 s (bands at 320 k-points) on 16 vCPUs, summing to 48 s.", "BoltzTraP2, band interpolation and Boltzmann transport (10 atoms, 3 bands, 565 irreducible k-points): 5 s on 4 vCPUs (AMD EPYC).", "Together these used 13 vCPU-minutes."]}}